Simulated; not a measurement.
{"material": "amorphous Ta₀.₈La₀.₂O₁.₉₇N₀.₂₂ on monolayer WSe₂", "family": "amorphous insulators on monolayer channels", "design": {"channel": "WSe2", "host": "Ta", "guest": "La", "share": 0.2, "nitrogen": 0.1}, "what": "one cell of amorphous Ta₀.₈La₀.₂O₁.₉₇N₀.₂₂", "formula": "La6Ta24N6O60", "method": "Quenched from the melt with the learned potential PET-MAD, which also gave the vibrations, and relaxed with its cell in r²SCAN (our DFT code). The gap with vibrations is from one snapshot, so its difference from the gap at rest is noisy. A gap is at Γ. It passes over one filled level for every 20 anions, and up to as many empty ones that are spread over fewer than ten atoms. The optical permittivity is from r²SCAN in VASP.", "check_against_measurements": {"summary": "This method failed its check, against 20 barriers for holes by photoemission on MoS₂ and WS₂ of one or more layers. A change of insulator was 1.31 eV off (root mean square), where 0.5 was allowed and predicting no change gives 1.28. The values were 1.0 eV off, and the worst, one each of TiO₂ and ZnO, 2.5 eV. Three changes of channel on silica were 0.95 eV off, against 0.57. Six conduction edges by internal photoemission were from 0.4 eV too low to 1.4 eV too high. These figures are from before hydrogen was tethered to the anions in the melt. The channel's gap, which the barrier for electrons subtracts, is unchecked, as are the density, the permittivity and the bonds.", "properties": {}}, "caveats": ["By our own rule, a cell is partly crystallised if its cations' strongest Bragg peak is over half a perfect crystal's. Glassy ones have 0.15 to 0.4 of it, and some lie between.", "The hybrid's gaps of these glasses can miss those of real films by about 2 eV either way. Silica's is 9.9 eV against a measured 8.9 (Afanas'ev and Stesmans, 2000)."], "quench_ps": 14.1, "partly_crystallised": false, "density_g_cm3": 7.312, "optical_permittivity_zz": 4.188, "gap_ev": {"r2scan": 3.695, "hse06": 4.653, "dielectric_dependent_pbe0": 5.319, "dielectric_dependent_pbe0_with_vibrations": 4.983}, "cations": {"La": {"anions_around": 7.333, "median_bond_angstrom": 2.501}, "Ta": {"anions_around": 5.5, "median_bond_angstrom": 1.959}}, "largest_force_left_ev_angstrom": 0.058, "structure_from_learned_potential": {"lattice_angstrom": [[11.245, 0.0, 0.0], [0.0, 11.245, 0.0], [0.0, 0.0, 11.245]], "sites_fractional": [["La", 0.8217, 0.4798, 0.9969], ["O", 0.8046, 0.6825, 0.3008], ["N", 0.9496, 0.1642, 0.3242], ["O", 0.7601, 0.5948, 0.6326], ["Ta", 0.593, 0.9438, 0.3861], ["Ta", 0.6142, 0.6467, 0.5888], ["Ta", 0.4272, 0.3181, 0.0298], ["Ta", 0.1302, 0.882, 0.2954], ["O", 0.7432, 0.1541, 0.2133], ["O", 0.9479, 0.6712, 0.4756], ["O", 0.2676, 0.3301, 0.976], ["Ta", 0.3553, 0.1771, 0.293], ["O", 0.1136, 0.9077, 0.7219], ["O", 0.8877, 0.8766, 0.5962], ["O", 0.5678, 0.7604, 0.6938], ["Ta", 0.2502, 0.7931, 0.6971], ["Ta", 0.2868, 0.5082, 0.5357], ["O", 0.9626, 0.894, 0.3463], ["La", 0.9867, 0.5688, 0.285], ["O", 0.3943, 0.8505, 0.0701], ["O", 0.5219, 0.5047, 0.6529], ["O", 0.1264, 0.5025, 0.5065], ["O", 0.6345, 0.5212, 0.2291], ["O", 0.8218, 0.1101, 0.6407], ["O", 0.2694, 0.9927, 0.2808], ["La", 0.9598, 0.5357, 0.6473], ["O", 0.4104, 0.0381, 0.8796], ["O", 0.3275, 0.9504, 0.6336], ["Ta", 0.4734, 0.4778, 0.2704], ["Ta", 0.103, 0.5917, 0.9048], ["La", 0.3425, 0.1622, 0.7007], ["O", 0.317, 0.1277, 0.4689], ["O", 0.9273, 0.3968, 0.4077], ["O", 0.5324, 0.2347, 0.6464], ["Ta", 0.0256, 0.0394, 0.9946], ["Ta", 0.6969, 0.1437, 0.0378], ["O", 0.8214, 0.878, 0.1512], ["Ta", 0.8658, 0.783, 0.0278], ["O", 0.4537, 0.855, 0.4403], ["N", 0.6773, 0.7717, 0.4661], ["Ta", 0.6358, 0.6828, 0.3079], ["O", 0.7674, 0.9699, 0.3687], ["O", 0.9342, 0.3441, 0.8763], ["O", 0.0642, 0.2, 0.0142], ["O", 0.8606, 0.3912, 0.182], ["O", 0.708, 0.2604, 0.431], ["Ta", 0.3201, 0.9519, 0.4631], ["O", 0.658, 0.4686, 0.8718], ["O", 0.2193, 0.2638, 0.3013], ["N", 0.4089, 0.4708, 0.1118], ["O", 0.9778, 0.8759, 0.9437], ["O", 0.1356, 0.4661, 0.7971], ["Ta", 0.8375, 0.289, 0.3128], ["O", 0.9628, 0.0845, 0.8205], ["Ta", 0.9861, 0.9946, 0.6712], ["Ta", 0.8749, 0.0299, 0.24], ["O", 0.4542, 0.6625, 0.2351], ["N", 0.3775, 0.1624, 0.1136], ["O", 0.2309, 0.6551, 0.0044], ["O", 0.4996, 0.0619, 0.3215], ["N", 0.1831, 0.8562, 0.4552], ["O", 0.0392, 0.9894, 0.1652], ["O", 0.4648, 0.3094, 0.3028], ["O", 0.747, 0.192, 0.887], ["O", 0.6044, 0.8373, 0.249], ["Ta", 0.384, 0.6705, 0.0773], ["O", 0.605, 0.0143, 0.016], ["Ta", 0.1175, 0.3215, 0.9058], ["La", 0.5516, 0.8381, 0.8777], ["Ta", 0.6772, 0.183, 0.573], ["N", 0.7332, 0.3235, 0.6847], ["Ta", 0.8669, 0.2441, 0.7551], ["O", 0.4639, 0.3155, 0.859], ["O", 0.1322, 0.6848, 0.7549], ["O", 0.6101, 0.0319, 0.5391], ["Ta", 0.584, 0.3875, 0.7542], ["O", 0.1936, 0.998, 0.9905], ["O", 0.3179, 0.6616, 0.6048], ["Ta", 0.8506, 0.8023, 0.4486], ["O", 0.7308, 0.7491, 0.946], ["O", 0.9404, 0.6124, 0.8674], ["O", 0.4978, 0.657, 0.9699], ["O", 0.1358, 0.7333, 0.2354], ["O", 0.5559, 0.5824, 0.4294], ["O", 0.0625, 0.0829, 0.5625], ["La", 0.0988, 0.2665, 0.4742], ["O", 0.9214, 0.6431, 0.0994], ["O", 0.0714, 0.467, 0.0153], ["Ta", 0.3535, 0.0117, 0.0276], ["O", 0.168, 0.2213, 0.7847], ["O", 0.3394, 0.5029, 0.3802], ["O", 0.8658, 0.0762, 0.0587], ["O", 0.5953, 0.2786, 0.0606], ["O", 0.9732, 0.3171, 0.6456], ["O", 0.2991, 0.356, 0.5948], ["O", 0.3431, 0.7982, 0.8231]]}, "structure_after_r2scan": {"lattice_angstrom": [[11.661, 0.116, -0.209], [0.116, 11.008, 0.034], [-0.209, 0.034, 11.009]], "sites_fractional": [["La", 0.8275, 0.4609, 0.9859], ["O", 0.807, 0.6797, 0.3136], ["N", 0.9316, 0.1551, 0.325], ["O", 0.768, 0.6, 0.6445], ["Ta", 0.5917, 0.9338, 0.3912], ["Ta", 0.6221, 0.6482, 0.5992], ["Ta", 0.4236, 0.3084, 0.0312], ["Ta", 0.13, 0.8863, 0.3101], ["O", 0.7262, 0.1118, 0.2164], ["O", 0.9583, 0.6717, 0.4841], ["O", 0.2767, 0.3037, 0.9404], ["Ta", 0.3429, 0.1885, 0.3053], ["O", 0.1247, 0.93, 0.7225], ["O", 0.8882, 0.8653, 0.615], ["O", 0.5754, 0.768, 0.6988], ["Ta", 0.248, 0.8061, 0.6911], ["Ta", 0.2795, 0.511, 0.5314], ["O", 0.9671, 0.8845, 0.3589], ["La", 0.0013, 0.5843, 0.2945], ["O", 0.3987, 0.8488, 0.0801], ["O", 0.5264, 0.5129, 0.6581], ["O", 0.1235, 0.4917, 0.4914], ["O", 0.6371, 0.5057, 0.2404], ["O", 0.8148, 0.1122, 0.6418], ["O", 0.2599, 0.9945, 0.278], ["La", 0.9667, 0.5413, 0.6517], ["O", 0.4009, 0.0436, 0.9055], ["O", 0.3451, 0.9606, 0.637], ["Ta", 0.4795, 0.4751, 0.2818], ["Ta", 0.1185, 0.6026, 0.9048], ["La", 0.3404, 0.1781, 0.7161], ["O", 0.3005, 0.1344, 0.4746], ["O", 0.9175, 0.4006, 0.357], ["O", 0.5308, 0.2304, 0.6444], ["Ta", 0.0204, 0.041, 0.001], ["Ta", 0.7117, 0.1583, 0.0371], ["O", 0.8401, 0.8631, 0.1412], ["Ta", 0.8726, 0.7655, 0.0073], ["O", 0.4637, 0.8439, 0.4508], ["N", 0.6769, 0.7705, 0.4707], ["Ta", 0.6447, 0.6745, 0.311], ["O", 0.7709, 0.9487, 0.3752], ["O", 0.9497, 0.3736, 0.8398], ["O", 0.063, 0.207, 0.9983], ["O", 0.8031, 0.3175, 0.1357], ["O", 0.7006, 0.259, 0.4229], ["Ta", 0.3369, 0.9566, 0.4649], ["O", 0.6559, 0.4696, 0.8787], ["O", 0.2127, 0.2817, 0.3036], ["N", 0.4096, 0.4644, 0.1146], ["O", 0.9693, 0.8865, 0.9347], ["O", 0.1461, 0.4797, 0.7877], ["Ta", 0.8192, 0.2779, 0.3019], ["O", 0.9573, 0.096, 0.8195], ["Ta", 0.9821, 0.9937, 0.6776], ["Ta", 0.8697, 0.0097, 0.2418], ["O", 0.4673, 0.6584, 0.2366], ["N", 0.3666, 0.1644, 0.1274], ["O", 0.2417, 0.6601, 0.0066], ["O", 0.4696, 0.0478, 0.3486], ["N", 0.2019, 0.8605, 0.4705], ["O", 0.0387, 0.9883, 0.1741], ["O", 0.4599, 0.3072, 0.3242], ["O", 0.7742, 0.2392, 0.9013], ["O", 0.6089, 0.8338, 0.2471], ["Ta", 0.3947, 0.6643, 0.0766], ["O", 0.6468, 0.0269, 0.968], ["Ta", 0.1223, 0.3238, 0.888], ["La", 0.5474, 0.8506, 0.8836], ["Ta", 0.6711, 0.1851, 0.5712], ["N", 0.7243, 0.3257, 0.6818], ["Ta", 0.8655, 0.2529, 0.7438], ["O", 0.4691, 0.3136, 0.8581], ["O", 0.1329, 0.7026, 0.7558], ["O", 0.6227, 0.0246, 0.5391], ["Ta", 0.5829, 0.3868, 0.7579], ["O", 0.1828, 0.9922, 0.9963], ["O", 0.3063, 0.66, 0.6093], ["Ta", 0.8466, 0.7998, 0.459], ["O", 0.7339, 0.7478, 0.9351], ["O", 0.9577, 0.64, 0.8855], ["O", 0.5019, 0.658, 0.968], ["O", 0.1406, 0.7375, 0.2431], ["O", 0.5667, 0.5768, 0.4348], ["O", 0.0303, 0.0759, 0.5498], ["La", 0.0795, 0.2601, 0.4653], ["O", 0.9043, 0.6232, 0.1068], ["O", 0.0916, 0.4658, 0.0075], ["Ta", 0.3344, 0.0073, 0.0467], ["O", 0.1476, 0.2332, 0.7478], ["O", 0.3476, 0.5143, 0.3818], ["O", 0.873, 0.0833, 0.0666], ["O", 0.5791, 0.2613, 0.0651], ["O", 0.9468, 0.3272, 0.6142], ["O", 0.3141, 0.368, 0.6076], ["O", 0.344, 0.8057, 0.8199]]}, "run_times": ["r²SCAN and HSE06 on the channel in our DFT code, 2 runs (3 to 12 atoms): 24 to 45 s each on 16 vCPUs (AMD EPYC, Intel Xeon).", "melt, quench and vibrations of the glass with PET-MAD, 6 runs (96 atoms): 2,032 to 2,554 s each on 4 vCPUs (AMD EPYC).", "r²SCAN relaxation of the glass in our DFT code, 6 runs (96 atoms): 201 to 747 s each on 16 vCPUs (AMD EPYC, Intel Xeon).", "levels of the glass in our DFT code, once with HSE06 and twice with dielectric-dependent PBE0, 6 runs (96 atoms): 239 to 379 s each on 16 vCPUs (AMD EPYC, Intel Xeon).", "melt and quench of the film with PET-MAD, 16 runs (127 atoms): 1,803 to 2,802 s each on 4 vCPUs (AMD EPYC).", "relaxation of the sheet on the film with PET-MAD and D3, 16 runs (163 atoms): 360 to 1,049 s each on 4 vCPUs (AMD EPYC).", "r²SCAN+rVV10 relaxation of the stack in our DFT code, 16 runs (163 atoms): 88 to 225 s each on 16 vCPUs (AMD EPYC, Intel Xeon)."]}